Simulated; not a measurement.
{"formula": "FeNiP6", "space_group": "C2/m", "property": "surface energy and work function", "of": {"face": "(0 0 1)", "terminations": ["half a plane of P, with 2 P at 0.32 Å beneath it as cut", "half a plane of P, with 2 P at 0.80 Å beneath it as cut"]}, "method": {"name": "r²SCAN on a slab", "program": "dft", "known_error": "In our r²SCAN tests, work functions were 0.2 eV too low on average and up to 0.7 (37 faces of 16 crystals), and five elements' mean surface energies within 21% of measurement; compounds' are untested."}, "notes": ["The slab has no spin, so any moment that Fe or Ni would take up at the face is left out.", "The surface stress is rough: in our test on one face of a metal, it went from 0.8 to 1.9 N/m with the mesh and the thickness.", "The cut leaves half of one plane on each side, and a face that ends in a whole plane can have very different values.", "The cut breaks 7.1 Fe–P (2.20 to 2.22 Å), 4.7 Ni–P (2.27 Å) and 2.4 P–P (2.24 to 2.34 Å) bonds per nm², for the two new faces together.", "The slab's two sides differ, so its energy and stress are their means, and any pair of numbers is in the order of the terminations.", "The slab is bare and stoichiometric. A learned potential (PET-OMat) chose its cut and starting positions, from which r²SCAN relaxed it, with its middle held. A reconstruction may have been missed, and no other thickness was tried."], "structure": {"cell": {"a": 10.913, "b": 7.736, "c": 7.725, "beta": 134.89}, "sites": [["Fe", "4e", 0.25, 0.25, 0], ["Ni", "4f", 0.25, 0.25, 0.5], ["P", "4i", 0.1471, 0, 0.5032], ["P", "4i", 0.1559, 0, 0.8025], ["P", "8j", 0.0056, 0.3549, 0.6568], ["P", "8j", 0.1449, 0.1512, 0.1397]], "relaxed_in": "r²SCAN", "starting_structure": "a calculated one from the Materials Project", "slab": {"atoms": 64, "thickness_A": 10.9, "surface_cell": {"a": 6.69, "b": 12.82, "gamma": 100.1}}}, "values": {"mean_surface_energy_J_per_m2": 1.59, "work_function_eV": [5.03, 5.04], "mean_tensile_surface_stress_averaged_over_directions_N_per_m": 0.4, "outer_atoms_move_out_from_slab_middle_A": [{"P": -0.33}, {"P": -0.09}]}, "ground_state": {"method": "r²SCAN", "program": "dft", "energy_above_hull_meV_per_atom": 0, "magnetic_order": "none"}, "notes_on_the_results": {"notes": ["Another cut of this face gives 1.55 J/m², as the mean of its two sides."]}, "run_times": {"this_property": ["The learned potential PET-OMat, first guess at the structure, which DFT may not use (16 atoms): 10 s on 4 vCPUs (AMD EPYC).", "The learned potential PET-OMat, screening and relaxations of candidate slabs, 4 runs (at most 112 atoms): from 62 s (1 face) to 4.8 min (14 faces) on 16 vCPUs, summing to 9.6 min.", "r²SCAN relaxation in a fixed cell, 5 runs (cell with vacuum): from 86 s (48 atoms, 25 k-points, 6 steps) to 5.4 min (64 atoms, 20 k-points, 7 steps) on 16 vCPUs (Intel Xeon), summing to 13 min.", "r²SCAN single point, 10 runs: from 24 s (16 atoms, 972 k-points) to 3.7 min (32 atoms, 540 k-points) on 16 vCPUs (Intel Xeon), summing to 19 min.", "Together these used 11 vCPU-hours.", "These runs were for 5 cuts of its faces together."]}}